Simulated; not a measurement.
{"formula": "KBr2F", "space_group": "P4/mmm", "property": "Bader charges", "method": {"name": "r²SCAN+rVV10, with Bader's analysis of the density", "program": "our DFT code", "known_error": "In our tests on over 100 crystals, our DFT code's and VASP's mean charges of an element differed by 0.01 e in the median, and by about 0.3 e at most, in perchlorates, where our DFT code's match a calculation with all the electrons."}, "notes": ["A Bader charge is not an oxidation state: in a salt it's usually smaller, and in an alloy it also counts how the atoms share the space.", "Our own script averages the atoms' charges, and gives any maximum of the density on a bond between two like atoms of a non-metal or metalloid to those atoms.", "The remaining notes are on the crystal's structure and ground state.", "The gap of a halide in r²SCAN+rVV10 is typically 25 to 35% too narrow, by our tests."], "structure": {"cell": {"a": 3.808, "c": 7.314}, "sites": [["K", "1a", 0, 0, 0], ["Br", "2h", 0.5, 0.5, 0.3393], ["F", "1c", 0.5, 0.5, 0]], "relaxed_in": "r²SCAN+rVV10", "starting_structure": "a calculated one, made by putting other elements into a structure from the Materials Project or the Crystallography Open Database and relaxing it with the learned potential PET-OMat"}, "values": {"mean_charges_e": {"K": 0.89, "Br": -0.06, "F": -0.77}, "mean_basin_volumes_Å3": {"K": 20.8, "Br": 34.3, "F": 15.2}}, "ground_state": {"method": "r²SCAN+rVV10", "program": "our DFT code", "energy_above_hull_meV_per_atom": 25, "magnetic_order": "none"}, "run_times": {"this_property": ["Our DFT code, r²SCAN+rVV10 single point with Bader charges (4 atoms, 384 k-points): 12 s on 4 vCPUs (Intel Xeon)."]}}